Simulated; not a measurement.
{"formula": "GdCu4Tl", "space_group": "F-43m", "property": "band gap", "method": {"name": "HSE06, without phonons or spin–orbit coupling", "program": "dft", "known_error": "In our tests on 80 compounds of Cu or Ag, HSE06 missed the measured gap by 0.35 eV on average, and was usually too narrow."}, "notes": ["Whether the gap is direct is judged in the zone of the magnetic cell, which is 4 times as large as the crystal's primitive cell and folds its bands.", "Spin–orbit coupling, which is left out, may narrow or close this gap.", "In our tests on 202 insulators with thallium, it took 0.15 eV off the gap in the median, and up to 1.0.", "HSE06 with spin–orbit coupling isn't set up here for magnets.", "The remaining notes are on the crystal's structure and ground state.", "r²SCAN can choose the wrong magnetic order in a metal."], "caution": "The crystal's structure or ground state is in some doubt; see the notes after the results.", "structure": {"cell": {"a": 7.241}, "sites": [["Gd", "4a", 0, 0, 0], ["Cu", "16e", 0.6247, 0.6247, 0.6247], ["Tl", "4c", 0.25, 0.25, 0.25]], "relaxed_in": "r²SCAN", "starting_structure": "a calculated one from the Open Quantum Materials Database"}, "values": {"band_gap_eV": 0.14, "gap_type": "indirect, but nearly direct", "least_direct_gap_eV": 0.15, "band_gap_with_spin_orbit_eV": null}, "ground_state": {"method": "r²SCAN", "program": "dft", "energy_above_hull_meV_per_atom": 8, "band_gap_eV": 0.0, "magnetic_order": "antiferromagnetic"}, "notes_on_the_results": {"notes": ["The remaining notes are on the crystal's structure and ground state.", "The ground state leaves out spin–orbit coupling, which would change its few states at the Fermi level."]}, "run_times": {"this_property": ["HSE06 single point with band energies, 4 runs (24 atoms, 32 k-points, bands at 4 k-points, spin-polarised): 2.1 to 4.5 min each on 32 vCPUs (Intel Xeon), summing to 12 min.", "PBEsol+U single point, 2 runs (24 atoms, 9 k-points, spin-polarised): 22 to 25 s each on 4 vCPUs (Intel Xeon).", "PBEsol+U search for the lowest filling of the orbitals (24 atoms, 9 k-points, spin-polarised, light settings): 3.3 min on 4 vCPUs (Intel Xeon).", "Together these used 6.4 vCPU-hours."]}}